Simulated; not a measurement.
{"material": "amorphous SiO₂/largely crystalline HfO₂ with an oxide layer of 50% Dy and 50% In, at 3.6×10¹⁴ cations/cm²", "family": "thinner and thicker dipole layers between amorphous silica and largely crystalline hafnia", "design": {"dopant": "Dy", "codopant": "In", "share": 50, "cations": 4}, "added_cations_1e14_per_cm2": {"Dy": 1.81, "In": 1.81}, "method": "Learned potentials made this structure. NEP89 quenched the two films, and PET-MAD relaxed them, and then, with every mass set to 25 u, melted the middle of the stack at 5000 K, held it at 3200 K for 4.5 ps, cooled it to 1400 K in 9 ps and then to 100 K, and relaxed it. r²SCAN in our DFT code at 500 eV (PAW, Γ point, dipole correction) then relaxed it for up to 12 steps, towards 0.12 eV/Å. Atoms tagged 0 stayed where the potentials put them, and those tagged 2 moved as one body. The undoped stacks' and crystalline oxides' values were calculated beforehand in our DFT code, with the same PAW files. A threshold shift is the vacuum step of a blank, which is the same stack with a layer of HfO₂, less this stack's. The learned potential is poor for open 4f shells, so it melted Y in place of Dy, and only the DFT relaxation tells the two apart. There Dy is trivalent, with its 4f electrons held in the core, so their levels are left out of the gap. The blank's layer has as many cations as this one. What HSE06 adds to the blank is taken from a blank with eight. No cell was tested for whether bonds still join the silica to the hafnia.", "check_against_measurements": "At this dose the method failed its check. With La, Al and Y, mean shifts from the blank were 0.165 V off, where predicting no shift gives 0.166, though the three came out in the measured order. From the stack with no layer, which wasn't the check's zero, they were 0.05 V off. The measured values were interpolated or scaled from other doses, and the other elements and quantities are unchecked at this one. Measured with Dy alone, in other stacks: about −0.25 V from a 1 nm cap, of which an unknown share reached the interface (Van Elshocht et al., Journal of Vacuum Science and Technology B 27, 209, 2009). No measured shift was compared for In.", "limits": "There is no silicon channel, gate metal or fixed charge, and the layer was put at the interface by hand. The potentials have no explicit long-range electrostatics. PET-MAD's energies favour large dipoles more than r²SCAN's do, so it probably exaggerates differences between layers. The slab's free faces can set its gap. The melt's height is fixed by an assumed volume for each oxide, which the added thickness mostly repeats.", "note": "This is one small glass. Its step scatters from glass to glass by 0.6 to 1.2 V, depending on the layer, so only the mean of many is a prediction. A state's shares are as our DFT code divides it among the atoms, and another division would give other shares.", "caution": "Some of these results are doubtful; see the notes after them.", "zero_of_the_shifts": "The blank only adds HfO₂ to HfO₂, which should shift nothing, yet its vacuum step lies 0.21 ± 0.05 V from that of the stack with no layer, for an unknown cause. So the zero of these shifts is unsure by about that much, and those from the blank were mostly more negative than the measured ones. This layer's mean shift is negative from the blank and positive from the stack with no layer, so the calculation doesn't show which way it moves a threshold.", "threshold_shift_of_all_cells_V": {"mean": -0.118, "standard_error": 0.064, "cells": 128, "mean_from_the_stack_with_no_layer": 0.095}, "r2SCAN": {"vacuum_step_hafnia_less_silica_eV": -1.054, "slab_gap_eV": 2.92, "highest_filled_state_shares": {"Si": 0.0, "O": 0.96, "Hf": 0.04, "In": 0.0, "Dy": 0.0}, "lowest_empty_state_shares": {"Si": 0.01, "O": 0.54, "Hf": 0.09, "In": 0.34, "Dy": 0.01}, "threshold_shift_V": 0.123, "largest_force_left_eV_per_angstrom": 0.107, "dopants": {"Dy": {"effective_coordination_number": 4.17, "oxygen_bond_angstrom": 2.196, "share_of_its_oxygens_on_Si": 0.38, "share_of_its_oxygens_on_Hf": 0.62}, "In": {"effective_coordination_number": 4.55, "oxygen_bond_angstrom": 2.146, "share_of_its_oxygens_on_Si": 0.25, "share_of_its_oxygens_on_Hf": 0.88}}, "Si_O_Si_bridges": 43, "oxygens_on_one_Si": 10, "O_O_bonds": 0}, "structure_from_the_learned_potentials": {"cell_angstrom": [10.5, 10.5, 28.0], "elements": "Si O Si O O Si Si O Si O O O O Si O Si O O O O Si O Si O O Si Si Si O O O O Si O O Si O O O Si O O O Si O Si O O O O O O O Si Si O O O O O O O Si Si Si O Si O O Si O O O Hf O O O Hf Hf O Hf O O O O O O O O O O Hf O O O Hf O O O Hf O O O O O Hf O O O Hf O Hf O Hf Hf O Hf O O O O O Hf Hf O Hf Hf O O O Hf O Hf Hf O O Hf O O O Hf O Hf Hf O O In O Dy O Dy O O In", "tags": "0000110001101111111110100001111010101101010011010100110011100000000011001221112122121221222111111121221122212212212212111222111122122112212221111111111111", "positions_angstrom": [[4.75, 7.036, 8.724], [2.42, 5.132, 5.978], [0.911, 1.338, 6.243], [9.968, 1.146, 5.474], [8.151, 0.471, 12.041], [7.475, 5.759, 9.375], [4.015, 5.354, 6.355], [6.361, 6.863, 8.934], [9.177, 10.267, 5.907], [10.242, 8.214, 9.937], [5.53, 0.703, 11.944], [8.077, 5.046, 8.076], [1.404, 3.928, 12.463], [4.12, 0.753, 11.073], [6.894, 4.652, 10.438], [9.201, 7.6, 11.045], [2.878, 4.354, 10.428], [7.839, 8.333, 11.472], [4.496, 0.898, 9.499], [2.188, 8.719, 9.454], [1.611, 4.659, 9.472], [4.184, 5.686, 7.964], [3.038, 8.347, 10.778], [8.884, 2.545, 8.188], [4.571, 6.675, 5.567], [6.017, 2.934, 6.33], [1.333, 4.062, 6.571], [6.94, 1.372, 11.499], [2.223, 7.713, 11.991], [10.17, 2.078, 12.023], [3.697, 9.72, 11.334], [9.097, 10.41, 7.547], [0.021, 3.604, 11.682], [2.568, 8.235, 5.586], [3.134, 1.942, 11.554], [8.727, 3.839, 7.215], [0.006, 9.918, 12.232], [6.992, 1.337, 9.875], [7.56, 3.459, 6.126], [2.362, 0.858, 14.732], [10.188, 4.301, 6.578], [7.038, 2.818, 12.198], [1.618, 2.688, 5.737], [0.97, 7.788, 8.939], [1.355, 6.227, 9.165], [9.712, 0.603, 11.553], [4.386, 8.223, 7.663], [9.175, 4.41, 15.094], [6.209, 0.022, 7.582], [9.781, 0.663, 9.945], [0.701, 8.116, 7.404], [10.209, 9.089, 5.386], [0.271, 3.985, 10.135], [2.925, 3.575, 11.871], [6.171, 10.5, 5.952], [0.667, 1.459, 7.842], [9.316, 9.064, 17.364], [4.092, 4.086, 12.804], [4.222, 7.36, 10.224], [5.818, 1.536, 5.491], [7.659, 10.104, 5.376], [1.819, 3.884, 8.093], [4.148, 8.184, 6.041], [5.887, 1.155, 8.692], [1.2, 8.951, 6.1], [4.926, 4.071, 5.938], [9.696, 1.158, 8.432], [5.078, 9.391, 5.451], [8.734, 6.294, 10.202], [7.527, 4.323, 11.89], [1.77, 10.483, 6.112], [5.759, 2.565, 7.901], [1.989, 7.862, 15.181], [4.327, 2.551, 22.199], [0.327, 9.554, 20.611], [6.447, 5.51, 16.478], [7.034, 5.338, 13.059], [2.815, 10.311, 17.741], [6.993, 7.8, 21.096], [4.229, 9.452, 16.361], [4.33, 6.049, 22.198], [3.184, 0.801, 22.621], [4.97, 7.289, 14.135], [5.626, 7.799, 22.569], [6.859, 7.712, 18.893], [0.329, 6.053, 20.611], [5.578, 9.553, 20.613], [3.899, 1.366, 14.918], [0.374, 4.3, 22.566], [8.103, 2.55, 20.808], [8.106, 6.051, 20.806], [2.529, 4.958, 17.266], [9.168, 4.409, 12.156], [9.256, 1.041, 15.239], [1.756, 0.335, 16.204], [1.057, 8.642, 13.342], [1.631, 4.254, 19.026], [9.46, 2.808, 17.398], [8.434, 4.301, 22.619], [5.683, 5.932, 18.345], [5.575, 2.552, 20.612], [3.186, 7.802, 22.62], [7.036, 0.856, 19.013], [1.88, 8.619, 18.108], [0.324, 2.55, 20.608], [9.579, 2.55, 22.195], [3.183, 4.301, 22.624], [1.64, 1.0, 18.913], [5.625, 4.3, 22.568], [9.582, 9.55, 22.199], [6.926, 9.857, 16.784], [9.578, 6.05, 22.196], [0.377, 0.802, 22.568], [10.344, 2.673, 15.392], [1.742, 4.301, 21.095], [2.856, 9.552, 20.809], [8.456, 9.702, 15.371], [5.578, 6.05, 20.611], [6.356, 2.412, 16.579], [3.428, 5.437, 15.536], [4.365, 4.18, 18.188], [8.436, 0.803, 22.623], [4.329, 9.551, 22.198], [6.992, 0.801, 21.097], [10.186, 8.63, 14.944], [0.597, 8.025, 16.735], [7.706, 9.494, 18.509], [1.435, 3.262, 16.702], [2.853, 2.552, 20.81], [2.856, 6.05, 20.809], [0.615, 2.668, 18.512], [5.626, 0.802, 22.57], [1.742, 0.8, 21.094], [3.831, 7.556, 15.729], [1.339, 2.029, 14.313], [8.104, 9.551, 20.815], [1.744, 7.801, 21.094], [6.637, 10.369, 14.391], [8.435, 7.798, 22.622], [0.376, 7.802, 22.567], [6.991, 4.301, 21.094], [6.912, 4.22, 18.853], [5.467, 0.612, 15.876], [5.568, 2.538, 18.508], [0.906, 6.15, 17.064], [2.318, 10.113, 13.731], [7.824, 3.981, 16.796], [7.774, 7.948, 14.415], [6.346, 8.726, 12.959], [10.003, 7.151, 12.455], [5.163, 5.047, 14.315], [4.01, 6.747, 17.647], [4.433, 1.062, 17.844], [8.803, 6.205, 13.92]]}, "structure_after_r2SCAN": {"cell_angstrom": [10.5, 10.5, 28.0], "elements": "Si O Si O O Si Si O Si O O O O Si O Si O O O O Si O Si O O Si Si Si O O O O Si O O Si O O O Si O O O Si O Si O O O O O O O Si Si O O O O O O O Si Si Si O Si O O Si O O O Hf O O O Hf Hf O Hf O O O O O O O O O O Hf O O O Hf O O O Hf O O O O O Hf O O O Hf O Hf O Hf Hf O Hf O O O O O Hf Hf O Hf Hf O O O Hf O Hf Hf O O Hf O O O Hf O Hf Hf O O In O Dy O Dy O O In", "tags": "0000110001101111111110100001111010101101010011010100110011100000000011001221112122121221222111111121221122212212212212111222111122122112212221111111111111", "positions_angstrom": [[4.75, 7.036, 8.724], [2.42, 5.132, 5.978], [0.911, 1.338, 6.243], [9.968, 1.146, 5.474], [8.159, 0.509, 12.031], [7.476, 5.764, 9.371], [4.015, 5.354, 6.355], [6.361, 6.863, 8.934], [9.177, 10.267, 5.907], [10.24, 8.223, 9.918], [5.532, 0.728, 11.93], [8.077, 5.046, 8.076], [1.419, 3.963, 12.438], [4.12, 0.774, 11.063], [6.9, 4.654, 10.427], [9.202, 7.626, 11.033], [2.892, 4.377, 10.412], [7.852, 8.377, 11.458], [4.495, 0.902, 9.489], [2.183, 8.724, 9.452], [1.621, 4.667, 9.463], [4.184, 5.686, 7.964], [3.045, 8.362, 10.769], [8.884, 2.545, 8.188], [4.571, 6.675, 5.567], [6.017, 2.934, 6.33], [1.333, 4.062, 6.571], [6.941, 1.399, 11.492], [2.245, 7.721, 11.988], [10.21, 2.086, 12.007], [3.698, 9.74, 11.312], [9.097, 10.41, 7.547], [0.041, 3.613, 11.662], [2.568, 8.235, 5.586], [3.143, 1.97, 11.541], [8.727, 3.839, 7.215], [-0.003, 9.924, 12.215], [6.995, 1.348, 9.869], [7.56, 3.459, 6.126], [2.396, 0.903, 14.669], [10.188, 4.301, 6.578], [7.04, 2.844, 12.196], [1.618, 2.688, 5.737], [0.97, 7.788, 8.939], [1.357, 6.232, 9.156], [9.717, 0.62, 11.545], [4.386, 8.223, 7.663], [9.234, 4.46, 15.05], [6.209, 0.022, 7.582], [9.784, 0.665, 9.939], [0.701, 8.116, 7.404], [10.209, 9.089, 5.386], [0.284, 3.99, 10.118], [2.94, 3.603, 11.855], [6.171, 10.5, 5.952], [0.667, 1.459, 7.842], [9.345, 9.112, 17.312], [4.108, 4.115, 12.783], [4.218, 7.365, 10.217], [5.818, 1.536, 5.491], [7.659, 10.104, 5.376], [1.819, 3.884, 8.093], [4.148, 8.184, 6.041], [5.887, 1.155, 8.692], [1.2, 8.951, 6.1], [4.926, 4.071, 5.938], [9.696, 1.158, 8.432], [5.078, 9.391, 5.451], [8.72, 6.316, 10.205], [7.548, 4.342, 11.877], [1.77, 10.483, 6.112], [5.759, 2.565, 7.901], [2.018, 7.924, 15.145], [4.38, 2.622, 22.135], [0.38, 9.626, 20.546], [6.488, 5.561, 16.418], [7.072, 5.384, 13.03], [2.867, 10.371, 17.68], [7.046, 7.872, 21.032], [4.274, 9.508, 16.298], [4.383, 6.121, 22.134], [3.237, 0.873, 22.557], [4.995, 7.34, 14.105], [5.679, 7.87, 22.504], [6.904, 7.767, 18.82], [0.382, 6.124, 20.546], [5.63, 9.625, 20.548], [3.94, 1.389, 14.842], [0.427, 4.372, 22.501], [8.156, 2.622, 20.743], [8.158, 6.122, 20.741], [2.582, 4.994, 17.223], [9.184, 4.408, 12.124], [9.321, 1.064, 15.187], [1.806, 0.382, 16.145], [1.068, 8.666, 13.323], [1.684, 4.31, 18.969], [9.514, 2.852, 17.343], [8.486, 4.372, 22.554], [5.737, 5.996, 18.289], [5.628, 2.623, 20.548], [3.238, 7.873, 22.556], [7.083, 0.927, 18.951], [1.932, 8.676, 18.045], [0.377, 2.621, 20.544], [9.632, 2.621, 22.131], [3.236, 4.373, 22.559], [1.7, 1.062, 18.848], [5.678, 4.371, 22.504], [9.635, 9.621, 22.135], [6.958, 9.927, 16.743], [9.631, 6.121, 22.132], [0.43, 0.873, 22.503], [10.386, 2.715, 15.343], [1.795, 4.372, 21.03], [2.908, 9.623, 20.744], [8.484, 9.742, 15.338], [5.631, 6.122, 20.547], [6.398, 2.471, 16.509], [3.457, 5.502, 15.49], [4.418, 4.239, 18.141], [8.489, 0.874, 22.559], [4.382, 9.622, 22.133], [7.045, 0.872, 21.033], [10.189, 8.625, 14.907], [0.633, 8.066, 16.7], [7.747, 9.553, 18.457], [1.497, 3.304, 16.651], [2.906, 2.623, 20.746], [2.909, 6.121, 20.744], [0.67, 2.725, 18.455], [5.678, 0.874, 22.506], [1.795, 0.872, 21.029], [3.855, 7.609, 15.696], [1.385, 2.088, 14.268], [8.157, 9.623, 20.75], [1.797, 7.872, 21.03], [6.683, 10.421, 14.352], [8.488, 7.87, 22.558], [0.429, 7.874, 22.502], [7.044, 4.372, 21.03], [6.974, 4.286, 18.791], [5.509, 0.667, 15.824], [5.622, 2.595, 18.448], [0.96, 6.195, 17.014], [2.309, 10.162, 13.664], [7.874, 4.026, 16.742], [7.776, 7.996, 14.39], [6.362, 8.767, 12.942], [10.013, 7.176, 12.429], [5.185, 5.118, 14.27], [4.067, 6.806, 17.601], [4.477, 1.134, 17.782], [8.824, 6.259, 13.914]]}, "notes_on_the_results": {"known_limit": "Where our DFT code holds a lanthanide's 4f shell in the core, it uses pslibrary's PAW files with an added f projector. That projector was set by agreement with VASP, so a repeat in VASP isn't wholly independent. "}, "run_times": ["melt and quench of 2 cells with the learned potential PET-MAD, 64 runs (154 atoms): 1,740 to 5,097 s each on 4 vCPUs (AMD EPYC, Intel Xeon).", "r²SCAN relaxation in our DFT code, 128 runs (154 atoms): 79 to 1,364 s each on 16 vCPUs (AMD EPYC, Intel Xeon).", "HSE06 single point in our DFT code, 4 runs (154 atoms): 399 to 471 s each on 16 vCPUs (AMD EPYC)."]}